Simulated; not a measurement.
{"formula": "NiBiAs", "space_group": "P2_1/c", "property": "relaxed structure and formation energy", "method": {"name": "r²SCAN", "program": "dft", "known_error": "On compounds other than oxides and halides in our tests, it missed measured formation enthalpies by 0.06 eV per atom and volumes by 1.6% on average. Its competing phases and elements may have used any of our builds. Put on one zero, their energies agreed within 0.13 meV per atom in nine of ten, but about one magnetic run in fifty ended in another state."}, "notes": ["A learned potential took the relaxation's first steps, and DFT finished it. No distortion of lower symmetry was looked for, except any that an order of spins or orbitals brings, so the crystal may be unstable against one.", "The values with spin–orbit coupling rest on a further run, with no atom moved. All the others leave it out. In our tests on four compounds of Pb, formation energies lay 0.12 eV per atom below measured enthalpies on average without the coupling, and 0.03 below with it.", "The hull is built from a list of measured and predicted phases of these elements, in the same method. Most of those were relaxed by a learned potential and then loosely by DFT, which in a few left the potential's cell as it was.", "In our tests the cohesive energies of 22 transition metals missed by 0.4 eV per atom on average, and a compound carries its elements' errors in proportion.", "Without spin–orbit coupling, which lowers free atoms of Tl, Pb, Bi and Po, the cohesive energy is too high.", "The states at the Fermi level are averaged over about 0.1 eV.", "Our list of phases has no other structure of this formula, so none was compared."], "structure": {"cell": {"a": 6.443, "b": 6.315, "c": 6.469, "beta": 115.62}, "sites": [["Ni", "4e", 0.1947, 0.0206, 0.1994], ["Bi", "4e", 0.3476, 0.6363, 0.1333], ["As", "4e", 0.1472, 0.1412, 0.8364]], "relaxed_in": "r²SCAN", "before_relaxation": {"source": "a calculated one from the Alexandria database", "space_group": "P2_1/c", "cell": {"a": 6.485, "b": 6.38, "c": 6.558, "beta": 116.49}, "sites": [["Ni", "4e", 0.1917, 0.0206, 0.1968], ["Bi", "4e", 0.3476, 0.6368, 0.1326], ["As", "4e", 0.1508, 0.1429, 0.8384]]}}, "values": {"formation_energy_eV_per_atom": -0.117, "energy_above_hull_meV_per_atom": 83, "cohesive_energy_eV_per_atom": 3.39, "band_gap_eV": 0.0, "states_at_fermi_level_per_eV_per_atom": 0.43, "unenhanced_sommerfeld_coefficient_mJ_per_K2_per_mol_of_atoms": 1.01, "density_g_per_cm3": 9.59, "volume_Å3_per_atom": 19.78, "magnetic_order": "none", "formation_energy_with_spin_orbit_eV_per_atom": -0.085, "band_gap_with_spin_orbit_eV": 0.0, "states_at_fermi_level_with_spin_orbit_per_eV_per_atom": 0.46, "dimensions_of_bonding": 3, "is_polar": false, "nearest_neighbours_Å": {"Ni–As": 2.35, "Ni–Bi": 2.72}, "neighbours": {"Ni": "3 As (1 at 2.35, 1 at 2.36 and 1 at 2.38 Å), 3 Bi (1 at 2.72, 1 at 2.73 and 1 at 2.76 Å) and 1 Ni at 2.72 Å", "Bi": "3 Ni (1 at 2.72, 1 at 2.73 and 1 at 2.76 Å) and 7 As (1 at 2.82 and 6 at 3.32 to 3.66 Å)", "As": "3 Ni (1 at 2.35, 1 at 2.36 and 1 at 2.38 Å) and 7 Bi (1 at 2.82 and 6 at 3.32 to 3.66 Å)"}, "shortest_distances_of_other_pairs_Å": {"Bi–Bi": 3.54}, "lowest_mixture_of_other_formulas": [{"formula": "Ni11As8", "space_group": "P4_12_12", "share_of_atoms": 0.452, "formation_energy_eV_per_atom": -0.309, "structure_is_from": "the Materials Project"}, {"formula": "Bi", "share_of_atoms": 0.333}, {"formula": "NiAs2", "space_group": "Pnnm", "share_of_atoms": 0.214, "formation_energy_eV_per_atom": -0.28, "structure_is_from": "the Materials Project"}], "energy_above_that_mixture_meV_per_atom": 83}, "notes_on_the_results": {"notes": ["Through its 3 As, Ni shares a face with 1 Bi, edges with 1 Ni and 5 Bi, and corners with 4 Ni (Ni–As–Ni 128 to 133°) and 8 Bi. Through its 7 As, Bi shares faces with 1 Ni and 5 Bi, edges with 5 Ni and 8 Bi, and corners with 8 Ni and 10 Bi.", "The formation energy is relative to ferromagnetic fcc Ni, rhombohedral Bi and black As (not its usual form).", "No lower state came from starting with parallel or opposed spins."]}, "run_times": {"relaxation_and_ground_state": ["The learned potential PET-OMat, first guess at the structure, which DFT may not use (12 atoms): 8 s on 4 vCPUs (Intel Xeon).", "r²SCAN single point, 3 runs (12 atoms): from 16 s (144 k-points, light settings) to 21 s (36 k-points, spin-polarised) on 4 vCPUs (AMD EPYC), summing to 55 s.", "r²SCAN single point, 9 runs: from 7 s (12 atoms, 150 k-points, spin-polarised, light settings) to 24 s (24 atoms, 72 k-points, spin-polarised, light settings) on 16 vCPUs, summing to 2.1 min.", "r²SCAN relaxation, 2 runs (12 atoms): 14 s (180 k-points, 7 steps) and 23 s (392 k-points, 5 steps) on 16 vCPUs (AMD EPYC).", "r²SCAN single point with band energies (12 atoms, 192 k-points, bands at 272 k-points): 19 s on 16 vCPUs (AMD EPYC).", "r²SCAN single point with density of states (12 atoms, 90 k-points, 720-point k-mesh for the density of states): 11 s on 16 vCPUs (AMD EPYC).", "r²SCAN+SOC single point with density of states (12 atoms, 90 k-points, 720-point k-mesh for the density of states): 81 s on 16 vCPUs (AMD EPYC).", "Together these used 77 vCPU-minutes."]}}